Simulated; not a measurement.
{"formula": "Mg2CuSi", "space_group": "Amm2", "property": "electric field gradients and quadrupole couplings", "method": {"name": "r²SCAN", "program": "dft", "known_error": "In our tests on 74 crystals, 83 quadrupole couplings of various elements lay typically 10% from the measured ones, and within 25% four times in five, though small ones can be far off."}, "notes": ["The gradients are for atoms at rest. Vzz is the tensor's principal value of largest size. A coupling is the size of eQVzz/h, for the isotope's tabulated quadrupole moment Q (Stone, IAEA, INDC(NDS)-0833, 2021). A site's number counts its element's sites in the structure's order."], "caution": "Some of these results are doubtful; see the notes after them.", "values": {"sites": {"Mg1": {"Vzz_1e21_V_per_m2": -0.91, "asymmetry": 0.39, "isotope": "25Mg", "quadrupole_coupling_size_MHz": 4.4, "highest_NQR_line_MHz": 1.28}, "Mg2": {"Vzz_1e21_V_per_m2": 0.45, "asymmetry": 0.1, "isotope": "25Mg", "quadrupole_coupling_size_MHz": 2.17, "highest_NQR_line_MHz": 0.649}, "Cu": {"Vzz_1e21_V_per_m2": 3.98, "asymmetry": 0.43, "Vzz_axis": "along b", "isotope": "63Cu", "quadrupole_coupling_size_MHz": 21.2, "highest_NQR_line_MHz": 10.9}, "Si": {"Vzz_1e21_V_per_m2": 4.94, "asymmetry": 0.61}}}, "structure": {"cell": {"a": 4.06, "b": 3.341, "c": 9.934}, "sites": [["Mg", "2a", 0, 0, 0], ["Mg", "2b", 0.5, 0, 0.3167], ["Cu", "2a", 0, 0, 0.7209], ["Si", "2b", 0.5, 0, 0.5957]], "relaxed_in": "r²SCAN", "starting_structure": "a calculated one from the Alexandria database"}, "ground_state": {"method": "r²SCAN", "program": "dft", "energy_above_hull_meV_per_atom": 143, "magnetic_order": "none"}, "notes_on_the_results": {"notes": ["By Löwdin's projections, Cu's d orbitals hold 9.80 electrons, and dxy + dx²−y² − (dxz + dyz)/2 − dz² is −0.05, with z along the axis of Vzz. These counts move charge from anions to cations, so they compare only between sites with like neighbours, and to about 0.03 electron. A positive imbalance makes Vzz more positive, but uneven p orbitals, which aren't counted, often outweigh it.", "At Mg1, Mg2 and Si, a coarser mesh of k-points may change the gradient by up to a quarter, or by 0.04 × 10²¹ V/m² where it is small."]}, "run_times": {"this_property": ["r²SCAN single point with electric field gradients, 2 runs (4 atoms): 9 s (5,832 k-points) and 35 s (14,592 k-points) on 16 vCPUs.", "r²SCAN single point (4 atoms, 3,072 k-points): 45 s on 4 vCPUs (Intel Xeon).", "Together these used 15 vCPU-minutes."]}}